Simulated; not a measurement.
{"formula": "La3CBr5", "space_group": "C2/c", "property": "refractive index and optical absorption", "method": {"name": "r²SCAN+rVV10 by independent particles, moved to HSE06's gap, without excitons, local fields, phonons or spin–orbit coupling", "program": "dft", "known_error": "In our tests on 54 crystals with direct gaps over 1.2 eV, it missed the refractive index measured below the gap by 3% on average, while Abbe numbers were about a quarter too high, and absorption near the edge was often only half the measured."}, "notes": ["r²SCAN+rVV10 misplaces the f levels of La, so the transitions from or to them are unreliable.", "The onsets share the error of HSE06's gap. In our tests on 150 semiconductors to which it gave 1 to 4 eV, HSE06 missed the measured gap by 0.3 eV on average, and was up to about 1 eV too narrow in ionic ones.", "Coordinates of k are in the reciprocal axes of the conventional cell.", "The remaining notes are on the crystal's structure and ground state.", "The gap of a halide in r²SCAN+rVV10 is typically 25 to 35% too narrow, by our tests."], "caution": "The crystal's structure or ground state is in some doubt; see the notes after the results.", "values": {"refractive_index_at_long_wavelengths": 2.2, "electronic_permittivity": 4.85, "refractive_index_at_589_nm": 2.33, "refractive_index_at_589_nm_by_polarisation": {"at 47° from c": 2.29, "along b": 2.32, "at 30° from a": 2.37}, "birefringence_at_long_wavelengths": 0.066, "birefringence_at_589_nm": 0.085, "abbe_number": 11, "onset_of_direct_absorption_at_1_per_μm_eV": 3.17, "onset_above_band_gap_eV": 0.16, "onset_of_direct_absorption_at_10_per_μm_eV": 3.4, "direct_absorption_at_589_nm_per_μm": 0, "efficiency_of_an_ideal_solar_cell_0.5_μm_thick_by_direct_absorption_percent": 2.9}, "structure": {"cell": {"a": 14.189, "b": 10.874, "c": 14.583, "beta": 106.74}, "sites": [["La", "8f", 0.1398, 0.477, 0.4059], ["La", "8f", 0.1488, 0.1388, 0.1749], ["La", "8f", 0.1516, 0.1671, 0.9124], ["C", "8f", 0.2463, 0.359, 0.9208], ["Br", "4a", 0, 0, 0], ["Br", "4e", 0, 0.3032, 0.25], ["Br", "4e", 0, 0.642, 0.25], ["Br", "4e", 0, 0.9777, 0.25], ["Br", "8f", 0.0396, 0.3411, 0.019], ["Br", "8f", 0.2281, 0.1107, 0.4068], ["Br", "8f", 0.2392, 0.1231, 0.728]], "relaxed_in": "r²SCAN+rVV10", "starting_structure": "a calculated one from the Materials Project"}, "ground_state": {"method": "r²SCAN+rVV10", "program": "dft", "energy_above_hull_meV_per_atom": 0, "magnetic_order": "none"}, "notes_on_the_results": {"notes": ["Every transition is moved up by 0.60 eV, which makes the least direct gap 3.12 eV, as in HSE06. The band gap in HSE06 is 3.01 eV, and without phonons nothing is absorbed between the two.", "The transition across r²SCAN+rVV10's least direct gap, at the zone-boundary point k = (1, 0, 0), is weak: its Kane energy 2|p|²/m is 0.15 eV, as a mean over polarisations. The first transition at that point whose mean Kane energy is 1 eV or more lies 1.01 eV higher.", "Some polarisation reaches 1 per μm at 3.13 eV, and at 3.22 eV all of them do, a spread of 0.08 eV. The first polarisation lies at 44° from a and the last at 36° from c, 81° apart.", "Up to 10 eV, the mean ε₂, smoothed by 0.1 eV, has peaks of 4.5 at 4.1 eV and 5.8 at 7.2 eV.", "Sunlight (AM1.5G) offers 1.8 mA/cm² above the band gap of 3.01 eV, of which a film 500 nm thick on a mirror, with no reflection at its front, absorbs 1.2 by direct transitions. With only the radiative loss of a perfect absorber with that gap, a film's efficiency would be 2.9%.", "The remaining notes are on the crystal's structure and ground state.", "Learned potentials relaxed some other structures of this formula and put them higher, and DFT didn't calculate them, so one may still be lower."]}, "run_times": {"this_property": ["HSE06 single point with band energies (36 atoms, 9 k-points, bands at 5 k-points): 50 s on 32 vCPUs (AMD EPYC).", "r²SCAN+rVV10 single point with independent-particle optics (36 atoms, 18 k-points, 476 bands, k·p interpolation between the k-points): 94 s on 16 vCPUs (AMD EPYC).", "r²SCAN+rVV10 single point with independent-particle optics (36 atoms, 18 k-points, 1 k-point for the optics, 222 empty bands): 47 s on 16 vCPUs (Intel Xeon).", "Together these used 64 vCPU-minutes."]}}